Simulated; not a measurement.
{"formula": "RbK3Mn2F12", "space_group": "P-4m2", "property": "band gap", "method": {"name": "HSE06, without phonons or spin–orbit coupling", "program": "dft", "known_error": "In our tests on 44 magnetic insulators of 3d metals, HSE06 missed the measured gap, mostly an edge of absorption, by 0.7 eV on average, and was usually too wide."}, "notes": ["Whether the gap is direct is left open, since the calculated cell is nearly 2 copies of a smaller one, whose bands it folds together.", "Excitations within a partly filled d shell can absorb light far below this gap.", "The remaining notes are on the crystal's structure and ground state.", "r²SCAN+U can choose the wrong magnetic order, or give one to a crystal that really has none."], "caution": "The crystal's structure or ground state is in some doubt; see the notes after the results.", "structure": {"cell": {"a": 5.815, "c": 8.214}, "sites": [["Rb", "1a", 0, 0, 0], ["K", "1b", 0.5, 0.5, 0], ["K", "1c", 0.5, 0.5, 0.5], ["K", "1d", 0, 0, 0.5], ["Mn", "2g", 0, 0.5, 0.2566], ["F", "2g", 0, 0.5, 0.0355], ["F", "2g", 0, 0.5, 0.4764], ["F", "8l", 0.2213, 0.2808, 0.2566]], "relaxed_in": "r²SCAN+U (U = 1.7 eV on Mn)", "starting_structure": "a calculated one from the Materials Project"}, "values": {"band_gap_eV": 5.79, "gap_type": null, "least_direct_gap_eV": null, "sizes_of_the_largest_moments_within_atomic_spheres_μB": {"Mn": 2.53}}, "ground_state": {"method": "r²SCAN+U", "program": "dft", "energy_above_hull_meV_per_atom": 6, "band_gap_eV": 4.14, "magnetic_order": "antiferromagnetic", "kind_of_order_is_decided_in_this_method": false}, "notes_on_the_results": {"notes": ["The remaining notes are on the crystal's structure and ground state.", "The magnetic order is undecided, since the lowest states are too close to rank with confidence.", "The gap depends on the order: in r²SCAN+U and on the same k-points, another state, with a net moment of 6.0 μB per formula unit, has a gap that is 0.09 eV narrower."]}, "run_times": {"this_property": ["HSE06 single point with band energies (18 atoms, 32 k-points, bands at 1 k-point, spin-polarised): 44 s on 16 vCPUs (Intel Xeon)."]}}